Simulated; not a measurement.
{"formula": "Cs6AuH3Br2", "space_group": "C2/m", "property": "band gap", "method": {"name": "HSE06, without phonons or spin–orbit coupling, but for the values that name the coupling", "program": "dft", "known_error": "In our tests on 150 semiconductors to which it gave 1 to 4 eV, HSE06 missed the measured gap by 0.3 eV on average, and was up to about 1 eV too narrow in ionic ones."}, "notes": ["HSE06's band edges were sought on its k-mesh, at points where the ground state's bands lie at or near their edges, and where its own levels pointed to a narrower gap. So a place that symmetry doesn't fix is usually taken from those bands, and is only rough.", "The change that spin–orbit coupling makes to the gap is from HSE06 made self-consistent with it.", "Coordinates of k are in the reciprocal axes of the conventional cell."], "structure": {"cell": {"a": 20.899, "b": 4.741, "c": 9.623, "beta": 104.08}, "sites": [["Cs", "4i", 0.1586, 0, 0.6043], ["Cs", "4i", 0.1743, 0, 0.0625], ["Cs", "4i", 0.4918, 0, 0.2696], ["Au", "2a", 0, 0, 0], ["H", "2c", 0, 0, 0.5], ["H", "4i", 0.3328, 0, 0.1665], ["Br", "4i", 0.3336, 0, 0.6669]], "relaxed_in": "r²SCAN+rVV10", "starting_structure": "a calculated one from the Alexandria database"}, "values": {"band_gap_eV": 3.25, "gap_type": "direct", "valence_top_at": "near k = (0, 0.5, 0)", "conduction_bottom_at": "near k = (0, 0.5, 0)", "least_direct_gap_eV": 3.25, "band_gap_with_spin_orbit_eV": 3.2, "least_direct_gap_with_spin_orbit_eV": 3.2}, "ground_state": {"method": "r²SCAN+rVV10", "program": "dft", "energy_above_hull_meV_per_atom": 50, "band_gap_eV": 2.73, "band_gap_with_spin_orbit_eV": 2.66, "magnetic_order": "none"}, "notes_on_the_results": {"notes": ["The conduction bands are as low at the zone-boundary point k = (0.5, 0.5, 0), to within 0.01 eV."]}, "run_times": {"this_property": ["HSE06 single point with band energies (12 atoms, 30 k-points, bands at 6 k-points): 17 s on 32 vCPUs (Intel Xeon).", "HSE06 single point with band energies (12 atoms, 10 k-points, bands at 2 k-points): 19 s on 16 vCPUs (Intel Xeon).", "HSE06+SOC single point with band energies (12 atoms, 10 k-points, bands at 2 k-points): 2.0 min on 16 vCPUs (Intel Xeon).", "Together these used 46 vCPU-minutes."]}}